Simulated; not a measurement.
{"formula": "Y6PS5", "space_group": "C2/m", "property": "plasma frequency and Fermi velocity", "method": {"name": "r²SCAN", "program": "The DFT code and BoltzTraP2 26.3.1", "known_error": "In our tests on 28 metals, its plasma frequencies missed the measured ones by 13% in the median and were mostly too high, most of all in the magnets Fe and FeSn, at 1.7 and 2.6 times the measured."}, "notes": ["BoltzTraP2 interpolated the bands from 4906 irreducible k-points. The sums over the Fermi surface are at 300 K, without spin–orbit coupling. The plasma frequency is Drude's, unscreened. All electrons are taken to have one mean free path λ, which isn't calculated. Correlations that make electrons heavier are left out."], "values": {"plasma_frequency_eV": 4.89, "rms_fermi_velocity_1e5_m_per_s": 7.09, "resistivity_times_mean_free_path_1e-16_ohm_m2": 15.6, "lowest_plasma_frequency_eV": 4.54, "highest_plasma_frequency_eV": 5.18, "resistivity_times_mean_free_path_along_best_axis_1e-16_ohm_m2": 14.2, "resistivity_times_mean_free_path_along_worst_axis_1e-16_ohm_m2": 17.4}, "structure": {"cell": {"a": 6.798, "b": 11.799, "c": 6.808, "beta": 109.47}, "sites": [["Y", "4i", 0.246, 0, 0.7561], ["Y", "8j", 0.2452, 0.1629, 0.2447], ["P", "2a", 0, 0, 0], ["S", "2d", 0, 0.5, 0.5], ["S", "4g", 0, 0.3331, 0], ["S", "4h", 0, 0.1681, 0.5]], "relaxed_in": "r²SCAN", "starting_structure": "a calculated one from the Alexandria database"}, "ground_state": {"method": "r²SCAN", "program": "dft", "energy_above_hull_meV_per_atom": 0, "magnetic_order": "none"}, "notes_on_the_results": {"notes": ["The plasma frequency is 5.18 eV normal to the bc plane, 4.92 along b and 4.54 along c, with a root mean square of 4.89. On their own k-mesh, these sums have 0.39 states per eV and atom at the Fermi level.", "The resistivity times λ is 14.2 × 10⁻¹⁶ Ω m² normal to the bc plane, 15.5 along b and 17.4 along c, with a harmonic mean of 15.6."]}, "run_times": {"this_property": ["r²SCAN single point with band energies, 11 runs (12 atoms, 192 k-points): from 11 s (bands at 94 k-points) to 55 s (bands at 1,635 k-points) on 16 vCPUs (AMD EPYC), summing to 5.7 min.", "BoltzTraP2, band interpolation and Boltzmann transport, 4 runs (12 atoms, 6 bands): from 6 s (94 irreducible k-points) to 16 s (1,686 irreducible k-points) on 4 vCPUs (Intel Xeon), summing to 38 s.", "BoltzTraP2, band interpolation and Boltzmann transport (12 atoms, 6 bands, 4,906 irreducible k-points): 68 s on 32 vCPUs (AMD EPYC).", "Together these used 2.2 vCPU-hours."]}}